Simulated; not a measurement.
{"formula": "NiSc2SnO6", "space_group": "R3", "property": "altermagnetism and spin splitting", "method": {"name": "r²SCAN+U (U = 2.4 eV on Ni)", "program": "dft", "known_error": "Its classing of a given order agreed with a second analysis for all 137 antiferromagnets in our tests, so it is as sure as the calculated order and structure."}, "notes": ["The values leave out spin–orbit coupling.", "The remaining notes are on the crystal's structure and ground state.", "In our tests on oxides of divalent Mn or Ni, the gap in r²SCAN with a U was mostly too narrow, by up to 1.8 eV.", "r²SCAN+U can choose the wrong magnetic order, or give one to a crystal that really has none."], "structure": {"cell": {"a": 5.283, "c": 14.205}, "sites": [["Ni", "3a", 0, 0, 0], ["Sc", "3a", 0, 0, 0.2093], ["Sc", "3a", 0, 0, 0.7071], ["Sn", "3a", 0, 0, 0.4995], ["O", "9b", 0.0036, 0.7041, 0.6002], ["O", "9b", 0.0086, 0.3076, 0.1015]], "relaxed_in": "r²SCAN+U (U = 2.4 eV on Ni)", "starting_structure": "a calculated one from the Alexandria database"}, "values": {"is_altermagnet": false, "largest_spin_moment_within_a_sphere_μB": 1.71}, "ground_state": {"method": "r²SCAN+U", "program": "dft", "energy_above_hull_meV_per_atom": 59, "magnetic_order": "antiferromagnetic"}, "notes_on_the_results": {"notes": ["In the calculated order, spins are parallel out to 5.28 Å, and opposed in all of the Ni–Ni pairs at 5.63 Å and in all at 7.72 Å. The real crystal's pattern can be another.", "It isn't an altermagnet, since a translation takes one spin's atoms to the other's, which makes the two spins' bands the same at every k-point. None of the orders that were searched is one."]}}